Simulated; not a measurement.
{"formula": "ZnSb2O6", "space_group": "P4_2/mnm", "property": "relaxed structure and ground state", "method": {"name": "r²SCANh", "program": "dft", "in_general": "The crystal is relaxed with density functional theory in a plane-wave PAW code, using r²SCANh, a hybrid of r²SCAN with a tenth of exact exchange, with spin. DFT starts from a learned potential's guess (PET-MAD or PET-OMat) where that lies near the starting structure, and from the starting structure too where the guess goes far. A few collinear magnetic orders are tried wherever a moment survives, and the relaxation keeps the starting symmetry unless such an order lowers it. All this is at 0 K, for perfectly ordered crystals, without zero-point energy, spin–orbit coupling, a Hubbard U or long-range dispersion forces. Here r²SCAN relaxes each crystal first and searches its magnetic orders. r²SCANh then relaxes it again on a coarser k-mesh, and its energy is corrected to the usual mesh by the change that r²SCAN shows between the two. That leaves an error of about 2 meV per atom in an insulator, and up to 20 in a metal. Where both functionals give a crystal no moments and a gap of over 0.15 eV, and r²SCAN shows that the coarser mesh displaces its structure, that is corrected in the same way."}, "values": {"volume_Å3_per_atom": 11.19, "density_g_per_cm3": 6.67, "formation_energy_eV_per_atom": -1.612, "band_gap_eV": 2.71, "least_direct_gap_eV": 2.71, "magnetic_order": "none"}, "structure": {"cell": {"a": 4.666, "c": 9.253}, "sites": [["Zn", "2a", 0, 0, 0], ["Sb", "4e", 0, 0, 0.3321], ["O", "4f", 0.3117, 0.3117, 0], ["O", "8j", 0.3003, 0.3003, 0.3262]], "relaxed_in": "r²SCANh", "starting_structure": "a measured one from the Crystallography Open Database", "before_relaxation": {"space_group": "P4_2/mnm", "cell": {"a": 4.664, "c": 9.263}, "sites": [["Zn", "2a", 0, 0, 0], ["Sb", "4e", 0, 0, 0.3322], ["O", "4f", 0.315, 0.315, 0], ["O", "8j", 0.304, 0.304, 0.325]]}}, "measured": ["Measured at an unlisted temperature: a = 4.664 Å and c = 9.263 Å (Ercit et al., The Canadian Mineralogist, 2002; COD 9004697). The relaxed volume is the same. In the measured cell, the relaxed fractional coordinates put every atom within 0.03 Å of its measured place."], "notes_on_the_results": {"notes": ["Relaxed ZnSb₂O₆: space group P4_2/mnm, 18 atoms in the primitive cell, 11.19 Å³ per atom, 6.67 g/cm³", "Neighbours: Zn has 6 O (2 at 2.06 and 4 at 2.08 Å) [ZnO₆ octahedron, angles 79 to 101°]. Sb has 6 O (2 at 1.97, 2 at 1.98 and 2 at 1.99 Å) [SbO₆ octahedron, angles 77 to 99°]. O1 has 2 Sb at 1.99 Å and 1 Zn at 2.06 Å. O2 has 2 Sb at 1.97 and 1.98 Å and 1 Zn at 2.08 Å. The shortest Zn–Sb distance is 3.07 Å and Sb–Sb 3.11 Å.", "Formation energy: −1.612 eV per atom, from hcp Zn (space group P6_3/mmc), rhombohedral Sb (space group R-3m) and O₂ molecules.", "Magnetism: no moments.", "r²SCAN had relaxed the crystal to 11.32 Å³ per atom.", "Band gap (r²SCANh): 2.71 eV, direct, at Γ. The valence bands are as high at a point near k = (0.43, 0, 0), to within 0.01 eV. On this structure r²SCAN's gap is 1.79 eV, and its least direct gap is 1.82 eV. Here k is in the reciprocal axes of the conventional cell."]}, "run_times": {"this_calculation": ["r²SCAN single point, 4 runs (18 atoms): from 4 s (32 k-points) to 18 s (192 k-points) on 4 vCPUs (AMD EPYC), summing to 48 s.", "r²SCAN relaxation (18 atoms, 75 k-points, 6 steps): 8 s on 4 vCPUs (AMD EPYC).", "r²SCANh relaxation (18 atoms, 32 k-points, 5 steps): 5 s on one H100 GPU.", "r²SCAN single point with band energies, 2 runs (18 atoms, 75 k-points): 7 s (bands at 15 k-points) and 12 s (bands at 59 k-points) on 4 vCPUs.", "r²SCANh single point with band energies (18 atoms, 75 k-points, bands at 2 k-points): 36 s on 16 vCPUs (AMD EPYC).", "Together these used 15 vCPU-minutes and 5 s of an H100."]}}